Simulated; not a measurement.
{"formula": "Sr2ZnInN", "space_group": "P2_1/m", "property": "plasma frequency and Fermi velocity", "method": {"name": "r²SCAN+rVV10", "program": "The DFT code and BoltzTraP2 26.3.1", "known_error": "In our tests on 28 metals, its plasma frequencies missed the measured ones by 13% in the median and were mostly too high, most of all in the magnets Fe and FeSn, at 1.7 and 2.6 times the measured."}, "notes": ["BoltzTraP2 interpolated the bands from 1700 irreducible k-points. The sums over the Fermi surface are at 300 K, without spin–orbit coupling. The plasma frequency is Drude's, unscreened. All electrons are taken to have one mean free path λ, which isn't calculated. Correlations that make electrons heavier are left out."], "structure": {"cell": {"a": 7.757, "b": 3.84, "c": 9.37, "beta": 114.77}, "sites": [["Sr", "2e", 0.186, 0.25, 0.369], ["Sr", "2e", 0.1867, 0.25, 0.9836], ["Zn", "2e", 0.5554, 0.25, 0.7333], ["In", "2e", 0.6958, 0.25, 0.2769], ["N", "2e", 0.8277, 0.25, 0.8238]], "relaxed_in": "r²SCAN+rVV10", "starting_structure": "a calculated one from the Alexandria database"}, "values": {"plasma_frequency_eV": 3.07, "rms_fermi_velocity_1e5_m_per_s": 5.3, "resistivity_times_mean_free_path_1e-16_ohm_m2": 30.9, "lowest_plasma_frequency_eV": 0.78, "highest_plasma_frequency_eV": 4.41, "resistivity_times_mean_free_path_along_best_axis_1e-16_ohm_m2": 18.2, "resistivity_times_mean_free_path_along_worst_axis_1e-16_ohm_m2": 306}, "ground_state": {"method": "r²SCAN+rVV10", "program": "dft", "energy_above_hull_meV_per_atom": 77, "magnetic_order": "none"}, "notes_on_the_results": {"notes": ["The plasma frequency is 4.41 eV along b, 2.85 along [101] and 0.78 at 13° from [10−1], with a root mean square of 3.07. On their own k-mesh, these sums have 0.32 states per eV and atom at the Fermi level.", "The resistivity times λ is 18.2 × 10⁻¹⁶ Ω m² along b, 25.7 along [101] and 306 at 12° from [10−1], with a harmonic mean of 30.9."]}, "run_times": {"this_property": ["r²SCAN+rVV10 single point with band energies, 7 runs (10 atoms, 200 k-points): from 13 s (bands at 234 k-points) to 35 s (bands at 1,700 k-points) on 16 vCPUs (AMD EPYC), summing to 2.4 min.", "BoltzTraP2, band interpolation and Boltzmann transport, 4 runs (10 atoms, 4 bands): from 4 s (234 irreducible k-points) to 15 s (1,700 irreducible k-points) on 4 vCPUs (AMD EPYC), summing to 29 s.", "Together these used 40 vCPU-minutes."]}}